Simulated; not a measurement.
{"formula": "V3W4Cr", "space_group": "P4/mmm", "property": "optical response and colour of a metal", "method": {"name": "r²SCAN", "program": "dft", "known_error": "In our tests on 21 metals, its reflectance near 633 nm missed the measured one by 4 percentage points in the median, but by 19 to 28 in copper, TiN and AuAl₂, and in an earlier test by 38 in VN."}, "notes": ["The spectrum is that of independent particles, without local fields or spin–orbit coupling. The free electrons' damping isn't calculated, but taken as 0.1 eV. The transitions between bands are smeared by 0.1 eV, and their lifetimes, which would smooth peaks and dips, are left out.", "A reflectance is a flat surface's at normal incidence, and the colour is that of its mirror reflection in daylight. They and ε are means over polarisations. The film is free-standing and has that mean ε, and the sunlight is AM1.5G. The sphere is far smaller than the wavelength, and a value for a range is a mean over photon energy.", "The lowest plasmon is taken as the first energy at which ε₁ rises through zero with an ε₂ under 2, or under 5 if that zero is sharp. The strongest peak of energy loss can lie far higher. Over 8 eV ε₁ often grazes zero, so the plasmon can be many eV wide, and another zero could have counted. Its energy hasn't been tested against measurement.", "The remaining notes are on the crystal's structure and ground state.", "r²SCAN puts the magnetic metals Cr, Fe and Co too low in energy beside many of their compounds, so one that has been made can seem unstable, most of all where that element is among its competing phases."], "structure": {"cell": {"a": 3.049, "c": 12.236}, "sites": [["V", "1a", 0, 0, 0], ["V", "2g", 0, 0, 0.2513], ["W", "2h", 0.5, 0.5, 0.1265], ["W", "2h", 0.5, 0.5, 0.3786], ["Cr", "1b", 0, 0, 0.5]], "relaxed_in": "r²SCAN", "starting_structure": "a calculated one from the Alexandria database"}, "values": {"unscreened_plasma_energy_of_free_electrons_eV": 6.7, "least_unscreened_plasma_energy_over_polarisations_eV": 6.1, "polarisation_of_plasmon_and_onset": "across c", "lowest_plasmon_eV": 12.21, "interband_onset_eV": null, "reflectance_percent": {"450 nm": 55, "550 nm": 57, "633 nm": 57, "650 nm": 57}, "permittivity_at_633_nm": {"ε1": 1.8, "ε2": 26}, "interband_ε2": {"0.5 eV": 45, "0.75 eV": 33, "1 eV": 34, "1.25 eV": 34, "1.5 eV": 29, "2 eV": 26, "3 eV": 21, "5 eV": 24}, "colour_CIELAB": {"L*": 80, "a*": -1, "b*": 2, "C*": 2}, "sunlight_absorbed_by_an_opaque_piece_percent": 36, "daylight_through_a_10_nm_film_percent": 16, "width_of_hyperbolic_range_eV": 0.0, "absorption_of_a_small_sphere_in_water_um2_per_um3": {"400 to 700 nm": 10, "700 to 1350 nm": 4.4}, "mean_interband_ε2_from_800_to_2500_nm": 33}, "ground_state": {"method": "r²SCAN", "program": "dft", "energy_above_hull_meV_per_atom": 42, "magnetic_order": "none"}, "notes_on_the_results": {"notes": ["The free electrons' plasma energy is 6.70 eV (7.0 across c and 6.1 along c). The plasmon is given for light polarised across c, where the crystal conducts best. That polarisation's ε₁ first rises through zero at 1.85 eV, but with an ε₂ of 26 that is too damped to count as a plasmon. The lowest zero that is sharp, or has little loss, is the plasmon at 12.21 eV.", "Up to 8 eV, the mean ε₂ of the transitions between bands has a local peak of 24 at 5.0 eV. For light polarised across c, the ε₂ of the transitions between bands is already over 1 at 0.3 eV, the lowest energy that is looked at, so no onset is given. A clear window, in which it stays under 1 just above the plasmon, is looked for only where the plasmon lies under 5 eV.", "Between 0.5 and 5 eV, a small sphere of it in water absorbs with its most prominent peak at 4.44 eV, where its cross-section for each volume is 28 μm² per μm³ and ε is −1.8 + 17i for the polarisation that absorbs most. The sphere's plasmon needs ε₁ near −3.5 and a small ε₂.", "From 3.40 eV to 3.56 eV, ε₁ is negative for one polarisation and positive for another, and that is the widest of several such stretches. But to count as hyperbolic it has to be larger in size than ε₂ in both, and no such range is 0.05 eV wide. Within that stretch it comes nearest at 3.47 eV, where ε is −0.53 + 22i across c and 0.57 + 22i along c."]}, "run_times": {"this_property": ["r²SCAN single point with independent-particle optics (8 atoms, 512 k-points, 128-point k-mesh for the optics, 132 bands, k·p interpolation between the k-points): 1.7 min on 4 vCPUs (Intel Xeon)."]}}